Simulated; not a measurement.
{"formula": "C16H12Cd3N2O16", "space_group": "P-1", "property": "band gap under pressure", "method": {"name": "r²SCAN+rVV10, from cells of slightly less and more volume with the shape and atoms relaxed, at 0 K", "program": "dft", "known_error": "In our tests of r²SCAN on nine mostly stiff crystals without moments, the gap's dE/d ln V was on average 1.0 eV from the measured one and its dE/dP 7 meV per GPa, though a soft crystal's error per GPa can be many times that."}, "notes": ["The remaining notes are on the crystal's structure and ground state.", "The gap in r²SCAN+rVV10 is typically 20 to 30% too narrow, by our tests."], "caution": "Some of these results are doubtful; see the notes after them.", "values": {"gap_slope_with_pressure_meV_per_GPa": -22.9, "gap_slope_with_log_volume_eV": 0.66, "least_direct_gap_slope_with_log_volume_eV": 1.16, "hydrostatic_bulk_modulus_GPa": 28.7}, "structure": {"cell": {"a": 6.479, "b": 8.337, "c": 9.962, "alpha": 109.06, "beta": 98.72, "gamma": 98.85}, "sites": [["N", "2i", 0.3089, 0.1359, 0.5488], ["H", "2i", 0.0382, 0.3517, 0.1115], ["H", "2i", 0.1256, 0.7819, 0.6235], ["H", "2i", 0.2086, 0.7204, 0.9355], ["H", "2i", 0.2081, 0.8275, 0.2161], ["H", "2i", 0.4618, 0.2405, 0.1229], ["H", "2i", 0.5265, 0.6584, 0.984], ["Cd", "1a", 0, 0, 0], ["Cd", "2i", 0.428, 0.4363, 0.6734], ["C", "2i", 0.0845, 0.5884, 0.3354], ["C", "2i", 0.1583, 0.7814, 0.4109], ["C", "2i", 0.1711, 0.8588, 0.5591], ["C", "2i", 0.2178, 0.8844, 0.3321], ["C", "2i", 0.2508, 0.037, 0.6243], ["C", "2i", 0.2765, 0.1287, 0.7857], ["C", "2i", 0.2892, 0.0626, 0.4056], ["C", "2i", 0.3554, 0.1822, 0.3275], ["O", "2i", 0.0737, 0.7383, 0.9666], ["O", "2i", 0.0859, 0.4873, 0.6478], ["O", "2i", 0.2041, 0.515, 0.2565], ["O", "2i", 0.224, 0.0345, 0.8557], ["O", "2i", 0.3087, 0.1199, 0.1906], ["O", "2i", 0.3508, 0.2905, 0.8369], ["O", "2i", 0.4482, 0.6629, 0.8927], ["O", "2i", 0.4584, 0.3336, 0.4052]], "relaxed_in": "r²SCAN+rVV10", "starting_structure": "a measured one from the Crystallography Open Database"}, "ground_state": {"method": "r²SCAN+rVV10", "program": "dft", "energy_above_hull_meV_per_atom": 140, "band_gap_eV": 2.92, "magnetic_order": "none"}, "notes_on_the_results": {"notes": ["With 2% less and more volume (steps of 0.02 in ln V), and the shape and atoms relaxed, the pressure changes by +0.60 and −0.55 GPa, which is a bulk modulus of 28.7 GPa. Each 1% of volume changes a by 0.44%, b by 0.50% and c by 0.16%, and the angles too.", "The r²SCAN+rVV10 gap changes by −11 meV when squeezed and by +15 meV when stretched, so dE/d ln V is 0.66 eV and dE/dP is −22.9 meV per GPa.", "The least direct gap changes by −22 meV when squeezed and by +24 meV when stretched, so its dE/d ln V is 1.16 eV and its dE/dP is −40.4 meV per GPa.", "A slope of under 1 eV in the volume is within the method's error, so even its sign is unsure."]}, "run_times": {"this_property": ["r²SCAN+rVV10 relaxation in a fixed cell, 11 runs (49 atoms, 96 k-points): from 31 s (4 steps) to 2.9 min (7 steps) on 16 vCPUs, summing to 17 min.", "r²SCAN+rVV10 single point with band energies, 3 runs (49 atoms, bands at 80 k-points): from 30 s (24 k-points) to 52 s (30 k-points) on 16 vCPUs, summing to 1.9 min.", "Together these used 5.0 vCPU-hours."]}}